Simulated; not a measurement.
{"formula": "RbNiNpS3", "space_group": "P2_1/m", "property": "Mössbauer parameters", "of": {"nucleus": "237Np"}, "method": {"name": "r²SCAN+rVV10", "program": "dft", "known_error": "In our tests its isomer shifts missed 6 measured ones by 6 mm/s on average, of a range of 92."}, "notes": ["The parameters are for atoms at rest. They are calculated with harder PAW data than usual. Velocities are for the γ ray of 59.54 keV. The coupling is eQVzz, for the ground level's tabulated quadrupole moment Q of +3886 mb (Stone, IAEA, INDC(NDS)-0833, 2021).", "The isomer shift is against NpAl₂, from the density at the nucleus by a straight line that is fitted to the measured shifts of 6 sites. So few sites, of which only one is in a metal, make the known error itself unsure. The one of Np(VI) was missed by 16 mm/s when it was left out of the fit. We haven't compared this nucleus's calculated couplings with measured ones.", "Spin–orbit coupling is left out, which can move the gradients at and beside Np. In our tests it moved some heavy elements' by next to nothing, and Bi's in Bi₂Se₃ by over half.", "The gradients are those of the magnetic state, whose order, uneven filling of the orbitals or slight distortion can give a site a gradient or an asymmetry that the structure's symmetry forbids.", "The remaining notes are on the crystal's structure and ground state.", "A partly filled 5f shell has several states in r²SCAN, and a calculation can end in one that is up to 0.1 eV per atom above the lowest, with another gap and another ranking of the magnetic orders.", "The ground state's moments on neptunium are the spins alone, without the orbital moments that spin–orbit coupling brings. The real moments on neptunium, and their order, may be quite different, or they may vanish.", "r²SCAN puts the filled 5f levels of neptunium too high and the empty ones too low, which can close a gap.", "Without a U, r²SCAN+rVV10 can turn an insulating sulfide or selenide with moments into a metal, as r²SCAN did GaV₄S₈ in our tests, though most such metals had no gap in HSE06 either.", "r²SCAN+rVV10 can give a metal moments that are too large, or that the real one lacks, and can choose the wrong order."], "caution": "The crystal's structure or ground state is in some doubt; see the notes after the results.", "values": {"sites": {"Np": {"isomer_shift_mm_per_s": 5, "quadrupole_coupling_mm_per_s": null}}}, "structure": {"cell": {"a": 8.98, "b": 3.977, "c": 9.088, "beta": 108.3}, "sites": [["Rb", "2e", 0.1992, 0.25, 0.241], ["Ni", "2e", 0.0782, 0.25, 0.5909], ["Np", "2e", 0.677, 0.25, 0.1599], ["S", "2e", 0.1228, 0.25, 0.852], ["S", "2e", 0.5389, 0.25, 0.8434], ["S", "2e", 0.8187, 0.25, 0.4635]], "relaxed_in": "r²SCAN+rVV10", "starting_structure": "a calculated one from the Alexandria database"}, "ground_state": {"method": "r²SCAN+rVV10", "program": "dft", "energy_above_hull_meV_per_atom": 12, "magnetic_order": "antiferromagnetic", "kind_of_order_is_decided_in_this_method": false}, "notes_on_the_results": {"notes": ["At Np the calculation gives a quadrupole coupling eQVzz of +30.79 mm/s, from Vzz = +15.7 at 55° to its shortest bond (to S) and η = 0.23, with Vzz in 10²¹ V/m².", "No quadrupole coupling is given as a value, since the f shell may be partly filled, and this calculation can't be relied on for which of its orbitals are filled.", "No hyperfine field is given, since at Np it usually comes mostly from the 5f electrons' orbital moment, which needs spin–orbit coupling.", "The remaining notes are on the crystal's structure and ground state.", "The magnetic order is undecided, since the lowest states are too close to rank with confidence.", "Spin–orbit coupling takes the ground state's density of states at the Fermi level from 0.23 to 0.28 per eV per atom."]}, "run_times": {"this_property": ["r²SCAN+rVV10 single point with electric field gradients, with its SCF unconverged (24 atoms, 288 k-points, spin-polarised, 800 eV cutoff): 29 min on 32 vCPUs (Intel Xeon).", "r²SCAN+rVV10 single point with electric field gradients, with its SCF unconverged (24 atoms, 160 k-points, spin-polarised, 800 eV cutoff): 22 min on 16 vCPUs (AMD EPYC).", "r²SCAN+rVV10 single point with electric field gradients (24 atoms, 288 k-points, spin-polarised, 800 eV cutoff): 14 min on 32 vCPUs (Intel Xeon).", "r²SCAN+rVV10 single point with electric field gradients (24 atoms, 160 k-points, spin-polarised, 800 eV cutoff): 15 min on 16 vCPUs (AMD EPYC).", "Together these used 33 vCPU-hours."]}}